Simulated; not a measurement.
{"subject": "rutile GeO₂ with Nb on 4.17% of the Ge sites (1.5×10²¹ cm⁻³)", "series": ["Dopants on 4.17% of the Ge sites of rutile GeO₂ (1.5×10²¹ cm⁻³)", "Nb on Ge in rutile GeO₂"], "host": {"name": "rutile GeO₂", "space_group": "P4_2/mnm", "conventional_vectors_ang": {"a": [4.412, 0.0, 0.0], "b": [0.0, 4.412, 0.0], "c": [0.0, 0.0, 2.87]}, "about": "Its lattice was relaxed beforehand in our DFT code, with r²SCAN.", "conduction_edge_at": "Γ", "valence_edge_at": "Γ"}, "cell": {"about": "One neutral dopant in a periodic cell with the undoped lattice, so the dopants form an ordered array, all of them substitutional, with no pairs, clusters or compensating defects. It doesn't show whether so much can be dissolved, or how much of it would be active in a real sample. In particular, one neutral dopant can't form a negative DX centre by taking another's electron.", "formula": "Ge23O48Nb", "nearest_dopants_apart_ang": 8.8, "vectors_ang": [[0.0, 8.823, 0.0], [-8.823, 0.0, 0.0], [4.412, 4.412, 8.61]]}, "structure": {"method": "r²SCAN in VASP 6.6.1 (our patched build), on a k-mesh of 3×3×3, through Γ, with our own optimiser. PBEsol first relaxed 6 starts with no symmetry in a cell of 72 atoms: the dopant on its site, with its neighbours moved out or in, with a bond broken in either of two ways, and shaken. r²SCAN then relaxed the lowest few there, each with the symmetry that it nearly had, and the best once more with no symmetry and a bond stretched. A form with less symmetry is taken only if it's lower by about 0.03 eV. In r²SCAN, a dopant whose valence differs from the replaced atom's began with a moment, and unless one is given lost it, or was lower without it. A hybrid's own relaxation, which wasn't run, might trap a carrier that this leaves free.", "site": "Ge site, beside 6 O", "point_group": "mmm", "keeps_the_site's_symmetry": true, "dopant's_move_ang": 0.0, "bonds_ang": ["O 1.989", "O 1.989", "O 2.002", "O 2.002", "O 2.002", "O 2.002"], "moment_bohr_magnetons": 1.0, "the_replaced_atom's_bonds_ang": ["O 1.878", "O 1.878", "O 1.878", "O 1.878", "O 1.908", "O 1.908"], "atoms_near_the_dopant_ang": ["Nb 0.000 0.000 0.000", "O 1.407 1.406 0.000", "O -1.406 -1.406 0.000", "O -0.885 0.885 1.562", "O -0.885 0.885 -1.562", "O 0.885 -0.885 1.562", "O 0.885 -0.885 -1.562", "Ge 0.000 0.000 -2.933", "Ge 0.000 0.000 2.933", "O -3.039 1.333 0.000", "O -1.333 3.039 0.000", "O 1.333 -3.039 0.000", "O 3.039 -1.333 0.000", "Ge -2.213 2.213 1.451", "Ge 2.213 -2.213 1.451", "Ge -2.213 2.213 -1.451", "Ge 2.213 -2.213 -1.451", "O 1.362 1.362 -2.874", "O -1.362 -1.362 2.874", "O -1.362 -1.362 -2.874", "O 1.362 1.362 2.874", "Ge 2.238 2.238 1.448", "Ge -2.238 -2.238 1.448", "Ge 2.238 2.238 -1.449", "Ge -2.238 -2.238 -1.449", "O 0.863 3.560 1.435", "O 3.560 0.863 1.435", "O 0.863 3.560 -1.435", "O 3.560 0.863 -1.435", "O -3.560 -0.863 1.435", "O -0.863 -3.560 1.435", "O -3.560 -0.863 -1.435", "O -0.863 -3.560 -1.435"]}, "lattice_strain": {"method": "r²SCAN in VASP 6.6.1 (our patched build): the doped cell's stress, less the undoped cell's and corrected for the plane waves' cutoff and the forces left on its atoms, over the host's stiffness. This is the strain that would free the cell, to first order, averaged over the dopant's orientations. It includes the free carriers' own effect. The bands below are at the undoped lattice, and the gap's further change is the undoped host's under this strain, in r²SCAN.", "known_error": "Against measured lattices, for 17 dopants in Si, Ge, diamond, GaAs, GaSb and two oxides, the median error in the strain over the dopants' density was 0.25 Å³, or 9%, with every sign right, which passed our check. In those oxides, Nb's in SrTiO₃ was 1% too large, and Sn's in In₂O₃ 37% too small. It has no layered host.", "mean_linear_strain_percent": 0.411, "by_axis_percent": {"across c": 0.278, "along c": 0.678}, "linear_strain_over_the_dopants'_density_ang3": 2.76, "gap's_further_change_eV": -0.189}, "bands": {"method": "Each method is a self-consistent run in VASP 6.6.1 (our patched build) on the structure above, with a Gaussian smearing of 0.08 eV and no spin–orbit coupling. Our own script unfolds its orbitals by projecting them on the host's Bloch states. A doped cell's band edge is where most of the weight of the host's edge state has gone, so the dopant's own states may lie in the gap beyond it. Where the dopant splits degenerate states, an edge or valley is the mean of those that fold onto one k-point of the cell. Changes are from the same cell with no dopant, and an edge's own shift is against the mean potential at the cores of the host's atoms beyond the dopant's neighbours. A share on an atom is that of the weight within all the atoms' spheres. Carriers count as free where over half of their orbital (or 35%, if that gives a whole number of them) lies on the host's few states nearest the edge, or nearly all on its nearest dozen, and the edge itself holds some. Two filled orbitals that share one such state evenly count as one. The plane waves reach 430 eV, with the PAW files Ge_d_GW, Nb_sv and O_GW. The array folds host states near the conduction edge onto each other, and the dopant's self-consistent potential mixes them. The scattering potential is the root-mean-square matrix element between those that first become nearly level, about 1.54 eV from the edge and 0.73 Å⁻¹ apart, times the cell's volume. Where a second band is nearly level at the same wavevector, the mean includes the element with it too, which may be zero by symmetry. In the Born approximation the rate of scattering between them goes as its square. It isn't a mobility, and says nothing of scattering between other states. It's left out where the dopant mixes them strongly with further levels. Levels are from the doped cell's valence edge, and their ranges are over the k-points that were run. The dopant's own are the states with over a quarter of their weight on it, within the energies that were looked at.", "known_error": "Which of a dopant's carriers are bound, and its own levels, weren't checked against measurements, and one dopant in a cell can't be a mixture of charge states. Mo on 6.25% of In₂O₃'s In sites has no free electrons here in HSE06, though measured Mo-doped films have 2 to 5×10²⁰ cm⁻³. In our tests on F in ZnO and Al in Si, a cutoff of 620 eV with finer grids moved the meta-GGAs' change of gap, Fermi level and mass by at most 1%. For Al in 54 atoms of Si, a finer k-mesh moved HSE06's by 3%, 1% and under 1%. The array's shape matters. For 147 dopants in two shapes of cell, scaled to one concentration, r²SCAN's change of gap differed by a median of 0.012 eV (28% of it), and for one in ten by over 0.04 eV, or more than its own size. ", "HSE06, a screened hybrid": {"k_mesh": "2×2×2, shifted off Γ", "spin": "It was started with a moment, and the array's moments are all parallel. An edge's level is the two spins' mean.", "outcome": "It gives no free carriers.", "moment_bohr_magnetons": {"cell": 1.0, "in_the_dopant's_sphere": 0.78, "in_its_neighbours'": -0.06}, "undoped_gap_eV": 3.72, "gap_change_eV": 0.224, "conduction_edge": {"shift_eV": 0.211, "weight_kept_percent": 93, "on_the_dopant_percent": 0.4, "minority_spin_over_majority_eV": 0.009}, "valence_edge": {"shift_eV": -0.013, "weight_kept_percent": 99, "on_the_dopant_percent": 0.1, "minority_spin_over_majority_eV": -0.003}, "gap_between_the_cell's_filled_and_empty_bands_at_the_k_points_run_eV": 1.395, "scattering_potential_for_electrons_eV_ang3": 26.0, "impurity_bands_in_the_gap": [{"spin": "majority", "mean_eV": 2.53, "range_eV": [2.52, 2.54], "filled_percent": 100, "on_the_dopant_percent": 80, "on_its_neighbours_percent": 5, "can_hold_electrons": 1}], "dopant's_own_levels": [{"shell": "d", "lies": "in the gap", "spin": "majority", "mean_eV": 2.53, "range_eV": [2.53, 2.54], "filled_percent": 100, "on_the_dopant_percent": 80}, {"shell": "d", "lies": "in the conduction band", "spin": "majority", "mean_eV": 5.22, "range_eV": [5.16, 5.29], "filled_percent": 0, "on_the_dopant_percent": 71}, {"shell": "d", "lies": "in the conduction band", "spin": "minority", "mean_eV": 5.61, "range_eV": [5.49, 5.67], "filled_percent": 0, "on_the_dopant_percent": 66}, {"shell": "d", "lies": "in the conduction band", "spin": "majority", "mean_eV": 5.62, "range_eV": [5.59, 5.65], "filled_percent": 0, "on_the_dopant_percent": 80}, {"shell": "d", "lies": "in the conduction band", "spin": "minority", "mean_eV": 6.06, "range_eV": [6.03, 6.1], "filled_percent": 0, "on_the_dopant_percent": 75}], "energies_looked_at_eV": [-1.2, 7.4], "notes": ["The cell's own gap is narrower than that between these edges, since other states lie between them."]}, "r²SCAN, a meta-GGA": {"k_mesh": "4×4×4, shifted off Γ", "spin": "It was started with a moment, and the array's moments are all parallel. An edge's level is the two spins' mean.", "outcome": "It gives no free carriers.", "moment_bohr_magnetons": {"cell": 1.0, "in_the_dopant's_sphere": 0.76, "in_its_neighbours'": -0.05}, "undoped_gap_eV": 2.453, "gap_change_eV": 0.231, "conduction_edge": {"shift_eV": 0.21, "weight_kept_percent": 92, "on_the_dopant_percent": 0.6, "minority_spin_over_majority_eV": 0.007}, "valence_edge": {"shift_eV": -0.021, "weight_kept_percent": 99, "on_the_dopant_percent": 0.1, "minority_spin_over_majority_eV": -0.001}, "gap_between_the_cell's_filled_and_empty_bands_at_the_k_points_run_eV": 0.259, "scattering_potential_for_electrons_eV_ang3": 26.0, "impurity_bands_in_the_gap": [{"spin": "majority", "mean_eV": 2.41, "range_eV": [2.39, 2.42], "filled_percent": 100, "on_the_dopant_percent": 79, "on_its_neighbours_percent": 4, "can_hold_electrons": 1}], "dopant's_own_levels": [{"shell": "d", "lies": "in the gap", "spin": "majority", "mean_eV": 2.41, "range_eV": [2.4, 2.42], "filled_percent": 100, "on_the_dopant_percent": 79}, {"shell": "d", "lies": "in the conduction band", "spin": "majority", "mean_eV": 3.85, "range_eV": [3.79, 3.93], "filled_percent": 0, "on_the_dopant_percent": 68}, {"shell": "d", "lies": "in the conduction band", "spin": "majority", "mean_eV": 4.23, "range_eV": [4.21, 4.27], "filled_percent": 0, "on_the_dopant_percent": 76}, {"shell": "d", "lies": "in the conduction band", "spin": "minority", "mean_eV": 4.44, "range_eV": [4.14, 4.71], "filled_percent": 0, "on_the_dopant_percent": 67}], "energies_looked_at_eV": [-1.2, 6.2], "notes": ["The cell's own gap is narrower than that between these edges, since other states lie between them."]}, "TASK, a meta-GGA made for band gaps": {"k_mesh": "4×4×4, shifted off Γ", "spin": "It was started with a moment, and the array's moments are all parallel. An edge's level is the two spins' mean.", "outcome": "It gives no free carriers.", "moment_bohr_magnetons": {"cell": 1.0, "in_the_dopant's_sphere": 0.82, "in_its_neighbours'": -0.12}, "undoped_gap_eV": 3.386, "gap_change_eV": 0.227, "conduction_edge": {"shift_eV": 0.202, "weight_kept_percent": 93, "on_the_dopant_percent": 0.4, "minority_spin_over_majority_eV": 0.016}, "valence_edge": {"shift_eV": -0.025, "weight_kept_percent": 99, "on_the_dopant_percent": 0.1, "minority_spin_over_majority_eV": -0.005}, "gap_between_the_cell's_filled_and_empty_bands_at_the_k_points_run_eV": 0.846, "conduction_band_at_the_level_that_one_electron_for_each_dopant_would_reach": {"slope_over_the_undoped_band's": 0.88, "with_only_the_seven_nearest_put_down_to_the_array": 0.87, "with_the_array's_own_slowing": 0.84, "weight_kept_percent": 85, "on_the_dopant_percent": 5.0, "mostly_in_its_shell": "d", "on_the_replaced_atom_when_undoped_percent": 2.4}, "impurity_bands_in_the_gap": [{"spin": "majority", "mean_eV": 2.75, "range_eV": [2.74, 2.76], "filled_percent": 100, "on_the_dopant_percent": 80, "on_its_neighbours_percent": 4, "can_hold_electrons": 1}], "dopant's_own_levels": [{"shell": "d", "lies": "in the gap", "spin": "majority", "mean_eV": 2.75, "range_eV": [2.74, 2.76], "filled_percent": 100, "on_the_dopant_percent": 80}, {"shell": "d", "lies": "in the conduction band", "spin": "majority", "mean_eV": 4.41, "range_eV": [4.22, 4.56], "filled_percent": 0, "on_the_dopant_percent": 75}, {"shell": "d", "lies": "in the conduction band", "spin": "minority", "mean_eV": 5.15, "range_eV": [4.77, 5.45], "filled_percent": 0, "on_the_dopant_percent": 69}], "energies_looked_at_eV": [-1.2, 7.1], "notes": ["The cell's own gap is narrower than that between these edges, since other states lie between them."]}, "LAK, a meta-GGA made for gaps and bonding": {"k_mesh": "4×4×4, shifted off Γ", "spin": "It was started with a moment, and the array's moments are all parallel. An edge's level is the two spins' mean.", "outcome": "It gives no free carriers.", "moment_bohr_magnetons": {"cell": 1.0, "in_the_dopant's_sphere": 0.78, "in_its_neighbours'": -0.05}, "undoped_gap_eV": 2.87, "gap_change_eV": 0.232, "conduction_edge": {"shift_eV": 0.212, "weight_kept_percent": 93, "on_the_dopant_percent": 0.4, "minority_spin_over_majority_eV": 0.007}, "valence_edge": {"shift_eV": -0.02, "weight_kept_percent": 99, "on_the_dopant_percent": 0.1, "minority_spin_over_majority_eV": -0.001}, "gap_between_the_cell's_filled_and_empty_bands_at_the_k_points_run_eV": 0.716, "conduction_band_at_the_level_that_one_electron_for_each_dopant_would_reach": {"slope_over_the_undoped_band's": 0.9, "with_only_the_seven_nearest_put_down_to_the_array": 0.89, "with_the_array's_own_slowing": 0.86, "weight_kept_percent": 87, "on_the_dopant_percent": 4.0, "mostly_in_its_shell": "d", "on_the_replaced_atom_when_undoped_percent": 2.4}, "impurity_bands_in_the_gap": [{"spin": "majority", "mean_eV": 2.37, "range_eV": [2.36, 2.38], "filled_percent": 100, "on_the_dopant_percent": 81, "on_its_neighbours_percent": 4, "can_hold_electrons": 1}], "dopant's_own_levels": [{"shell": "d", "lies": "in the gap", "spin": "majority", "mean_eV": 2.37, "range_eV": [2.37, 2.38], "filled_percent": 100, "on_the_dopant_percent": 81}, {"shell": "d", "lies": "in the conduction band", "spin": "majority", "mean_eV": 4.2, "range_eV": [3.98, 4.41], "filled_percent": 0, "on_the_dopant_percent": 73}, {"shell": "d", "lies": "in the conduction band", "spin": "minority", "mean_eV": 4.69, "range_eV": [4.42, 4.95], "filled_percent": 0, "on_the_dopant_percent": 68}], "energies_looked_at_eV": [-1.2, 6.6], "notes": ["The cell's own gap is narrower than that between these edges, since other states lie between them."]}, "agreement": "The methods agree on the number of free carriers. At the undoped lattice the gap widens in HSE06, r²SCAN, TASK and LAK."}, "run_times": ["PBEsol relaxation of a doped cell in VASP, 6 runs (72 atoms): 363 to 1,291 s each on 8 vCPUs (AMD EPYC).", "r²SCAN relaxation of a doped cell in VASP, 4 runs (72 atoms): 1,489 to 5,770 s each on 32 vCPUs (AMD EPYC, Intel Xeon).", "r²SCAN stress of the doped cell in VASP (72 atoms): 2,413 s on 32 vCPUs (AMD EPYC).", "r²SCAN stress of the undoped cell in VASP (72 atoms): 632 s on 32 vCPUs (Intel Xeon).", "r²SCAN bands of the doped cell in VASP (72 atoms): 2,111 s on 32 vCPUs (AMD EPYC).", "r²SCAN bands of the undoped cell in VASP (72 atoms): 678 s on 32 vCPUs (AMD EPYC).", "TASK bands of the doped cell in VASP (72 atoms): 3,960 s on 32 vCPUs (Intel Xeon).", "TASK bands of the undoped cell in VASP (72 atoms): 548 s on 32 vCPUs (AMD EPYC).", "LAK bands of the doped cell in VASP (72 atoms): 1,780 s on 32 vCPUs (AMD EPYC).", "LAK bands of the undoped cell in VASP (72 atoms): 404 s on 32 vCPUs (AMD EPYC).", "HSE06 bands of the doped cell in VASP (72 atoms): 9,452 s on 32 vCPUs (Intel Xeon).", "HSE06 bands of the undoped cell in VASP (72 atoms): 4,300 s on 32 vCPUs (Intel Xeon)."]}